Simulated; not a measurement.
{"formula": "Ca3Zn2P4", "space_group": "C2/m", "property": "plasma frequency and Fermi velocity", "method": {"name": "r²SCAN", "program": "The DFT code and BoltzTraP2 26.3.1", "known_error": "In our tests on 28 metals, its plasma frequencies missed the measured ones by 13% in the median and were mostly too high, most of all in the magnets Fe and FeSn, at 1.7 and 2.6 times the measured."}, "notes": ["BoltzTraP2 interpolated the bands from 6994 irreducible k-points. The sums over the Fermi surface are at 300 K, without spin–orbit coupling. The plasma frequency is Drude's, unscreened. All electrons are taken to have one mean free path λ, which isn't calculated. Correlations that make electrons heavier are left out."], "caution": "Some of these results are doubtful; see the notes after them.", "values": {"plasma_frequency_eV": 0.74, "rms_fermi_velocity_1e5_m_per_s": 2.67, "resistivity_times_mean_free_path_1e-16_ohm_m2": 261, "lowest_plasma_frequency_eV": 0.29, "highest_plasma_frequency_eV": 0.91, "resistivity_times_mean_free_path_along_best_axis_1e-16_ohm_m2": 174, "resistivity_times_mean_free_path_along_worst_axis_1e-16_ohm_m2": null}, "structure": {"cell": {"a": 15.06, "b": 4.046, "c": 6.514, "beta": 112.95}, "sites": [["Ca", "2a", 0, 0, 0], ["Ca", "4i", 0.1421, 0, 0.571], ["Zn", "4i", 0.3286, 0, 0.0287], ["P", "4i", 0.207, 0, 0.198], ["P", "4i", 0.4933, 0, 0.3223]], "relaxed_in": "r²SCAN", "starting_structure": "a calculated one, made by putting other elements into a structure from the Materials Project or the Crystallography Open Database and relaxing it with the learned potential PET-OMat"}, "ground_state": {"method": "r²SCAN", "program": "dft", "energy_above_hull_meV_per_atom": 27, "magnetic_order": "none"}, "notes_on_the_results": {"notes": ["The plasma frequency is 0.91 eV at 5° from c, 0.85 along b and 0.29 at 5° from the normal to the bc plane, with a root mean square of 0.74. On their own k-mesh, these sums have 0.060 states per eV and atom at the Fermi level.", "The resistivity times λ is 174 × 10⁻¹⁶ Ω m² at 5° from c, 202 along b and 1200 at 5° from the normal to the bc plane, with a harmonic mean of 261. A product of over 999 isn't given as a value, since it is only rough, and the k-mesh's noise can make it far too low.", "In this method it has few carriers, whose number rests on a slight overlap of the bands, so these figures are only rough.", "The remaining notes are on the crystal's structure and ground state.", "The ground state's bands, in r²SCAN, touch or overlap only slightly, and that functional can close a real gap."]}, "run_times": {"this_property": ["r²SCAN single point with band energies, 11 runs (9 atoms, 240 k-points): from 9 s (bands at 121 k-points) to 38 s (bands at 2,620 k-points) on 16 vCPUs (AMD EPYC), summing to 3.5 min.", "BoltzTraP2, band interpolation and Boltzmann transport, 4 runs (9 atoms, 2 bands): from 2 s (121 irreducible k-points) to 35 s (2,620 irreducible k-points) on 4 vCPUs (AMD EPYC), summing to 43 s.", "BoltzTraP2, band interpolation and Boltzmann transport (9 atoms, 2 bands, 6,994 irreducible k-points): 2.8 min on 32 vCPUs (AMD EPYC).", "Together these used 2.5 vCPU-hours."]}}